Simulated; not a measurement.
{"formula": "Sc2ZrN", "space_group": "Immm", "property": "optical response and colour of a metal", "method": {"name": "r²SCAN", "program": "dft", "known_error": "In our tests on 21 metals, its reflectance near 633 nm missed the measured one by 4 percentage points in the median, but by 19 to 28 in copper, TiN and AuAl₂, and in an earlier test by 38 in VN."}, "notes": ["The spectrum is that of independent particles, without local fields or spin–orbit coupling. The free electrons' damping isn't calculated, but taken as 0.1 eV. The transitions between bands are smeared by 0.1 eV, and their lifetimes, which would smooth peaks and dips, are left out.", "A reflectance is a flat surface's at normal incidence, and the colour is that of its mirror reflection in daylight. They and ε are means over polarisations. The film is free-standing and has that mean ε, and the sunlight is AM1.5G. The sphere is far smaller than the wavelength, and a value for a range is a mean over photon energy.", "The lowest plasmon is taken as the first energy at which ε₁ rises through zero with an ε₂ under 2, or under 5 if that zero is sharp. The strongest peak of energy loss can lie far higher. Over 8 eV ε₁ often grazes zero, so the plasmon can be many eV wide, and another zero could have counted. Its energy hasn't been tested against measurement."], "structure": {"cell": {"a": 3.282, "b": 4.475, "c": 9.999}, "sites": [["Sc", "4i", 0, 0, 0.3481], ["Zr", "2a", 0, 0, 0], ["N", "2d", 0.5, 0, 0.5]], "relaxed_in": "r²SCAN", "starting_structure": "a calculated one from the Alexandria database"}, "values": {"unscreened_plasma_energy_of_free_electrons_eV": 3.41, "least_unscreened_plasma_energy_over_polarisations_eV": 2.73, "polarisation_of_plasmon_and_onset": "along a", "lowest_plasmon_eV": 13.28, "interband_onset_eV": null, "reflectance_percent": {"450 nm": 45, "550 nm": 50, "633 nm": 50, "650 nm": 50}, "permittivity_at_633_nm": {"ε1": -0.25, "ε2": 16}, "interband_ε2": {"0.5 eV": 25, "0.75 eV": 21, "1 eV": 28, "1.25 eV": 22, "1.5 eV": 17, "2 eV": 16, "3 eV": 6.1, "5 eV": 6.6}, "plasmonic_quality_−ε1/ε2_at_633_nm": 0.02, "colour_CIELAB": {"L*": 76, "a*": -2, "b*": 5, "C*": 5}, "sunlight_absorbed_by_an_opaque_piece_percent": 47, "daylight_through_a_10_nm_film_percent": 32, "width_of_hyperbolic_range_eV": 0.0, "absorption_of_a_small_sphere_in_water_um2_per_um3": {"400 to 700 nm": 26, "700 to 1350 nm": 6.8}, "mean_interband_ε2_from_800_to_2500_nm": 22}, "ground_state": {"method": "r²SCAN", "program": "dft", "energy_above_hull_meV_per_atom": 106, "magnetic_order": "none"}, "notes_on_the_results": {"notes": ["The free electrons' plasma energy is 3.41 eV (4.0 along a, 3.4 along b and 2.7 along c). The plasmon is given for light polarised along a, where the crystal conducts best. That polarisation's ε₁ first rises through zero at 2.07 eV, but with an ε₂ of 8.7 that is too damped to count as a plasmon. The lowest zero that is sharp, or has little loss, is the plasmon at 13.28 eV.", "Up to 8 eV, the mean ε₂ of the transitions between bands has local peaks of 28 at 1.0 eV, 8.2 at 3.8 eV and 8.1 at 5.7 eV. For light polarised along a, the ε₂ of the transitions between bands is already over 1 at 0.3 eV, the lowest energy that is looked at, so no onset is given. A clear window, in which it stays under 1 just above the plasmon, is looked for only where the plasmon lies under 5 eV.", "At 633 nm, by axis, ε is −1.8 + 8.7i along a, −0.69 + 15i along b and 1.7 + 24i along c. Depending on the polarisation, it reflects 45% along a, 50% along b and 55% along c, a contrast of 10 points.", "Between 0.5 and 5 eV, a small sphere of it in water absorbs with its most prominent peak at 3.00 eV, where its cross-section for each volume is 46 μm² per μm³ and ε is −2.3 + 4.1i for the polarisation that absorbs most. The sphere's plasmon needs ε₁ near −3.5 and a small ε₂.", "From 0.62 eV to 2.02 eV, ε₁ is negative for one polarisation and positive for another, and that is the widest of several such stretches. But to count as hyperbolic it has to be larger in size than ε₂ in both, and no such range is 0.05 eV wide. Within that stretch it comes nearest at 1.17 eV, where ε is −17 + 23i along a, −9.7 + 34i along b and 17 + 23i along c."]}, "run_times": {"this_property": ["r²SCAN single point with independent-particle optics (4 atoms, 960 k-points, 38 empty bands): 15 min on 4 vCPUs (AMD EPYC)."]}}